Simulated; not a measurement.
{"formula": "Rh2CuSn4", "space_group": "R-3m", "property": "Bader charges", "method": {"name": "r²SCAN, with Bader's analysis of the density", "program": "our DFT code", "known_error": "In our tests on over 100 crystals, our DFT code's and VASP's mean charges of an element differed by 0.01 e in the median, and by about 0.3 e at most, in perchlorates, where our DFT code's match a calculation with all the electrons."}, "notes": ["Sites are numbered by element in the order of the structure's list, and are given only where an element's atoms differ by 0.05 e or more.", "A Bader charge is not an oxidation state: in a salt it's usually smaller, and in an alloy it also counts how the atoms share the space.", "Our own script averages the atoms' charges, and gives any maximum of the density on a bond between two like atoms of a non-metal or metalloid to those atoms.", "Electrons between the atoms, as in an electride, count as an atom's unless the density has a maximum there.", "The values leave out spin–orbit coupling."], "values": {"mean_charges_e": {"Rh": -0.92, "Cu": -0.14, "Sn": 0.49}, "charges_of_unlike_sites_e": {"Sn1": 0.52, "Sn2": 0.46}, "mean_basin_volumes_Å3": {"Rh": 20.2, "Cu": 14.9, "Sn": 21.2}}, "structure": {"cell": {"a": 4.205, "c": 27.419}, "sites": [["Rh", "6c", 0, 0, 0.095], ["Cu", "3a", 0, 0, 0], ["Sn", "6c", 0, 0, 0.1993], ["Sn", "6c", 0, 0, 0.382]], "relaxed_in": "r²SCAN", "starting_structure": "a calculated one from the Open Quantum Materials Database"}, "ground_state": {"method": "r²SCAN", "program": "our DFT code", "energy_above_hull_meV_per_atom": 61, "magnetic_order": "none"}, "run_times": {"this_property": ["Our DFT code, r²SCAN single point with Bader charges (7 atoms, 722 k-points): 20 s on 4 vCPUs (AMD EPYC)."]}}